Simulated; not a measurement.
{"formula": "K4OsO4", "space_group": "C2/m", "property": "band gap", "method": {"name": "HSE06, without phonons or spin–orbit coupling", "program": "dft", "known_error": "In our one test on a magnet of a 4d or 5d metal HSE06's gap was about 2 eV wider than the measured one, and in 44 magnetic insulators of 3d metals it missed by 0.7 eV on average."}, "notes": ["Whether the gap is direct is judged in the zone of the magnetic cell, which is twice as large as the crystal's primitive cell and folds its bands.", "Spin–orbit coupling, which is left out, may change this gap.", "An atomic sphere holds only a third to three quarters of a 4d or 5d ion's spin.", "The remaining notes are on the crystal's structure and ground state.", "The magnetic orders were compared without spin–orbit coupling, which is strong on Os, and can change which is lowest.", "r²SCAN can choose the wrong magnetic order, or give one to a crystal that really has none."], "structure": {"cell": {"a": 9.222, "b": 6.278, "c": 6.153, "beta": 106.29}, "sites": [["K", "4i", 0.1922, 0, 0.5836], ["K", "4i", 0.3774, 0, 0.1359], ["Os", "2a", 0, 0, 0], ["O", "8j", 0.1077, 0.2128, 0.199]], "relaxed_in": "r²SCAN", "starting_structure": "a calculated one, made by putting other elements into a structure from the Materials Project or the Crystallography Open Database and relaxing it with the learned potential PET-OMat"}, "values": {"band_gap_eV": 2.14, "gap_type": "indirect, but nearly direct", "least_direct_gap_eV": 2.17, "band_gap_with_spin_orbit_eV": null, "sizes_of_the_largest_moments_within_atomic_spheres_μB": {"Os": 0.84, "O": 0.14}}, "ground_state": {"method": "r²SCAN", "program": "dft", "energy_above_hull_meV_per_atom": 11, "band_gap_eV": 0.92, "band_gap_with_spin_orbit_eV": 0.82, "magnetic_order": "antiferromagnetic"}, "notes_on_the_results": {"notes": ["HSE06 with spin–orbit coupling isn't set up here for magnets. The change that the coupling makes in r²SCAN would leave a gap of 2.05 eV, but what it does to this partly filled shell there needn't hold in HSE06.", "The remaining notes are on the crystal's structure and ground state.", "The crystal lies 11 meV per atom above another structure of this formula, one built by analogy with a form of Rb₄OsO₄, in space group I4/m."]}, "run_times": {"this_property": ["HSE06 single point with band energies (18 atoms, 24 k-points, bands at 5 k-points, spin-polarised): 49 s on 16 vCPUs (AMD EPYC)."]}}